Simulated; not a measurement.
{"formula": "ZnWO4", "space_group": "P2/c", "property": "barrier to an ion's migration", "of": {"ion": "Zn", "charge": 2, "mechanism": "vacancy", "path": "the easiest"}, "method": {"name": "r²SCAN in a supercell, on paths from nudged elastic bands in the learned potential PET-MAD", "program": "The DFT code, with UPET 0.3.1 and ASE 3.30 for the paths", "known_error": "For doubly charged ions in crystals without moments we have compared only four barriers with measurements, which plain r²SCAN missed by 0.1 to 0.3 eV, three of them too low."}, "notes": ["The barrier is the least energy, above the lowest form of one isolated vacancy, at which the hops that were found join into an endless path. The energy to make the vacancy, its binding to other defects, and zero-point motion are left out.", "The supercell has 48 atoms and repeats every 8.8 Å, with the crystal's lattice held. The vacancy is made by removing Zn²⁺, against a uniform background charge, so no polaron goes with it.", "The potential's own values come from structures that the learned potential PET-MAD relaxed and DFT didn't. The potential was trained on r²SCAN, and has no notion of charge.", "Within one search, any second potential only recalculates the energies, with no atom moved, and its figures aren't given here.", "Fixed settings of the search for hops, unless a run says otherwise: BFGS relaxes the defect's forms to 0.015 eV/Å or for 150 steps, whichever comes first. A band starts with 5 to 9 images between its ends, and has springs of 1 eV/Å² and the improved tangent. FIRE moves it to 0.3 eV/Å or for 25 steps, and then, with its top image climbing and looser limits for the others, to 0.04 eV/Å or for 80 steps. A band that passes a resting place is split there. A top image that hasn't settled is then moved on its own, by BFGS. A hop is given up if its ends relax to other places, if over 0.12 eV/Å is left on its top image, or if an atom jumps over 2.2 Å between images. In a larger cell BFGS relaxes each form and saddle to 0.01 eV/Å or for 110 steps, with a saddle kept from moving along its band. Any band still running 120 minutes into the search is stopped, and so is any relaxation at 180 minutes.", "Fixed settings of DFT's correction of a hop: it takes up to 10 quasi-Newton steps, which start from the potential's force constants and move no atom over 0.2 Å. They end once the next is predicted to change the energy by under 0.02 eV, or 0.06 after the last that is allowed, and that change is added. A saddle whose first forces reach 0.15 eV/Å (rms) is also tested by a step off it.", "The values leave out spin–orbit coupling.", "The remaining notes are on the crystal's structure and ground state.", "In a wide-gap oxide of Ti, V, Nb, Ta, Mo or W, the gap in r²SCAN is typically 0 to 15% below the measured edge of absorption, by our tests."], "caution": "Some of these results are doubtful; see the notes after them.", "values": {"barrier_eV": 1.45, "path_crosses_the_crystal": "along c", "hops_calculated_in_DFT": [{"between": "two Zn sites", "length_Å": 3.2, "direction": "in the bc plane", "saddle_above_the_lowest_form_eV": 1.45}], "neighbours_of_the_moving_ion": {"at_the_limiting_saddle": "3 O at 1.79 to 1.94 Å", "nearest_other_atom_there": "O at 2.41 Å", "nearest_O_there_had_they_not_moved": "1.47 to 1.91 Å", "nearest_O_when_it_is_on_its_lattice_site": "6 at 2.03 to 2.21 Å"}, "by_the_learned_potential_alone": {"barrier_without_size_correction_eV": null, "energies_along_the_limiting_hop_without_size_correction_eV": [0.0, 0.33, 1.05, 1.32, 1.0, 0.33, 0.0], "limiting_hop_bows_by_Å": 0.4}}, "structure": {"cell": {"a": 4.675, "b": 5.725, "c": 4.912, "beta": 90.57}, "sites": [["Zn", "2e", 0, 0.1797, 0.25], ["W", "2f", 0.5, 0.683, 0.25], ["O", "4g", 0.2438, 0.124, 0.5969], ["O", "4g", 0.2832, 0.394, 0.0635]], "relaxed_in": "r²SCAN", "starting_structure": "a measured one from the Crystallography Open Database"}, "ground_state": {"method": "r²SCAN", "program": "dft", "energy_above_hull_meV_per_atom": 0, "magnetic_order": "none"}, "notes_on_the_results": {"notes": ["The barrier isn't corrected for the strain between the defect and its periodic copies, which is often worth 0.1 eV. The potential's correction, from a cell of 288 atoms (15.1 Å), wasn't applied, since its energies, on structures that it relaxed and DFT didn't, shift there against each other by up to 0.24 eV, which is more than strain would explain, so the cell's size may matter more than usual. By a sum over point charges, the charge's interaction with its copies makes the barrier too high by about 1.1 eV divided by the static permittivity, which wasn't calculated.", "On the potential's vacancy and saddle, r²SCAN found forces of 0.18 eV/Å (rms). Relaxing them in r²SCAN moved atoms by up to 0.13 Å. That took 1 step for the vacancy and 1 step for the saddle.", "Joining hops into one network in all three directions takes 2.02 eV, by a calculation that rests partly on structures which only the potential relaxed.", "The potential's own barrier has no value, since the top of a hop that may decide the barrier changes from 1.32 to 1.08 eV between supercells of 48 and 288 atoms. Taken as they stand, its energies give 1.32 eV in this supercell.", "The search follows a limited number of forms and hops, and can miss a lower path. Of 7 candidate hops, 4 were followed to a saddle.", "The remaining notes are on the crystal's structure and ground state.", "Learned potentials relaxed some other structures of this formula and put them higher, and DFT didn't calculate them, so one may still be lower."]}, "run_times": {"this_property": ["The learned potential PET-MAD, relaxations and nudged elastic bands for a vacancy's hops (47 atoms, at least 4 paths, minima and saddles relaxed again with 287 atoms): 4.2 min on 16 vCPUs (AMD EPYC).", "The learned potential PET-MAD, finite-difference Hessian to precondition DFT's steps, 2 runs (47 atoms): 44 to 48 s each on 4 vCPUs (AMD EPYC).", "r²SCAN single point, 5 runs (47 atoms, 1 k-point, charged cell): 11 to 24 s each on 4 vCPUs, summing to 99 s.", "Together these used 80 vCPU-minutes."]}}